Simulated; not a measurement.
{"formula": "Sr2PrPaBi4", "space_group": "P2/m", "property": "effective masses", "method": {"name": "r²SCAN+rVV10 without spin–orbit coupling or phonons, as the bare bands' conductivity masses, averaged over each edge's carriers at 300 K", "program": "Our DFT code and BoltzTraP2 26.3.1", "known_error": "We have no test on f bands, whose masses depend strongly on the functional."}, "notes": ["A carrier's mass is the harmonic mean over directions.", "The distance to the next band is the least at one k-point, among the states within 0.1 eV of the edge.", "Real 4f levels, which are left out, can lie within the gap, and then take the place of a band edge.", "In reality an actinide's 5f bands are much changed by spin–orbit coupling and by correlation, which are left out, so the figures for any edge that is made of them are only a rough guide.", "Coordinates of k are in the reciprocal axes of the conventional cell.", "The remaining notes are on the crystal's structure and ground state.", "Few compounds of Pa have been made, so a missing competing phase is likelier than usual.", "Pr is calculated as trivalent, with its 4f electrons held in the core, so their moment and levels are left out. Its PAW file is pslibrary's, regenerated with an added f projector that was set by agreement with VASP.", "Without spin–orbit coupling, the gap in r²SCAN+rVV10 of a compound of Pb, Bi or Po can be far wider than the real one, as it is in PbTe and Bi₂Te₃."], "caution": "Some of these results are doubtful; see the notes after them.", "values": {"electron_mass_mₑ": 2.0, "electron_masses_by_direction_mₑ": {"along b": 1.3, "at 9° from [101]": 1.8, "at 10° from [10−1]": 6.7}, "electron_density_of_states_mass_mₑ": 2.2, "effective_density_of_conduction_states_at_300_K_per_cm3": 8.4e+19, "conduction_bottom_at": "Γ", "distance_to_the_next_conduction_band_eV": 0.01, "hole_mass_mₑ": 0.36, "hole_masses_by_direction_mₑ": {"at 11° from [101]": 0.19, "along b": 0.4, "at 10° from [10−1]": 2.2}, "hole_density_of_states_mass_mₑ": 0.62, "effective_density_of_valence_states_at_300_K_per_cm3": 1.2e+19, "valence_top_at": "zone-boundary point k = (0.5, 0, −0.5)", "distance_to_the_next_valence_band_eV": 0.04}, "structure": {"cell": {"a": 8.004, "b": 4.648, "c": 8.131, "beta": 109.1}, "sites": [["Sr", "1a", 0, 0, 0], ["Sr", "1e", 0.5, 0.5, 0], ["Pr", "1f", 0, 0.5, 0.5], ["Pa", "1g", 0.5, 0, 0.5], ["Bi", "2m", 0.2565, 0, 0.7301], ["Bi", "2n", 0.269, 0.5, 0.275]], "relaxed_in": "r²SCAN+rVV10", "starting_structure": "a calculated one from the Alexandria database"}, "ground_state": {"method": "r²SCAN+rVV10", "program": "our DFT code", "energy_above_hull_meV_per_atom": 12, "magnetic_order_without_4f_moments": "none"}, "notes_on_the_results": {"notes": ["HSE06 puts the valence top at Γ, so the holes' masses may differ from these.", "Spin–orbit coupling, which is left out, may take much of so narrow a gap or invert it, which would make these masses false.", "The remaining notes are on the crystal's structure and ground state.", "A further run in VASP shows that spin–orbit coupling may open, close or invert a gap in the ground state."]}, "run_times": {"this_property": ["Our DFT code, r²SCAN+rVV10 single point with band energies, 6 runs (8 atoms, 80 k-points): from 8 s (bands at 285 k-points) to 19 s (bands at 320 k-points) on 16 vCPUs, summing to 83 s.", "BoltzTraP2, band interpolation and Boltzmann transport (8 atoms, 10 bands, 646 irreducible k-points): 44 s on 4 vCPUs (AMD EPYC).", "Together these used 25 vCPU-minutes."]}}